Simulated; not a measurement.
{"formula": "Rb2Pa(BO3)2", "space_group": "R-3m", "property": "magnetic ground state among collinear orders", "method": {"name": "r²SCAN", "program": "dft", "known_error": "On compounds of Ce, Yb and the actinides in our tests, it told rightly whether a magnet has a net moment or is an antiferromagnet in 29 of 41, and gave moments to 30 of 43 that have no magnetic order. Its competing phases and elements may have used any of our builds. Put on one zero, their energies agreed within 0.13 meV per atom in nine of ten, but about one magnetic run in fifty ended in another state."}, "notes": ["The moments are spins alone, and a site's is that within a sphere whose radius is about 0.4 of its atom's shortest bond.", "The values with spin–orbit coupling rest on a further run, with no atom moved and the spins started along c. All the others leave it out.", "Few compounds of Pa have been made, so a missing competing phase is likelier than usual.", "A partly filled 5f shell has several states in r²SCAN, and a calculation can end in one that is up to 0.1 eV per atom above the lowest, with another gap and another ranking of the magnetic orders.", "The moments on protactinium are the spins alone, without the orbital moment, which opposes the spin and is usually as large or larger. The real moments on protactinium, and their order, may be quite different, or they may vanish.", "r²SCAN puts the filled 5f levels of protactinium too high and the empty ones too low, so the real gap may be much wider than r²SCAN's, as it was by 1.5 to 2 eV in our tests of three dioxides.", "With spin–orbit coupling a gap in r²SCAN is usually too narrow, so it needn't be nearer the real one than the gap without.", "The nearest spins form triangles, whose three spins can't all be opposed. So a non-collinear order, which this search leaves out, may be lower."], "caution": "Some of these results are doubtful; see the notes after them.", "values": {"magnetic_order": "antiferromagnetic", "kind_of_order_is_decided_in_this_method": false, "net_moment_μB_per_formula_unit": 0.0, "site_moments_μB": {"Pa": [0.79, -0.79]}, "with_spin_orbit": {"sizes_of_spin_moments_μB": {"Pa": 0.74}}, "without_it_on_the_same_k_points": {"sizes_of_spin_moments_μB": {"Pa": 0.79}}, "list_of_orders": [{"order": "the ground state's order (spins opposed in 2/3 of the Pa–Pa pairs at 5.55 Å and 2/3 at 7.07 Å)", "energy_meV_per_magnetic_atom": -0.5}, {"order": "spins opposed in 2/3 of the Pa–Pa pairs at 5.55 Å and 1/3 at 7.07 Å", "energy_meV_per_magnetic_atom": -0.4}, {"order": "spins opposed in none of the Pa–Pa pairs at 5.55 Å and all at 7.07 Å", "energy_meV_per_magnetic_atom": -0.2}, {"order": "parallel spins", "energy_meV_per_magnetic_atom": 0}]}, "structure": {"cell": {"a": 5.553, "c": 18.915}, "sites": [["Rb", "6c", 0, 0, 0.2086], ["Pa", "3a", 0, 0, 0], ["B", "6c", 0, 0, 0.4047], ["O", "18h", 0.1436, 0.8564, 0.5951]], "relaxed_in": "r²SCAN", "starting_structure": "a calculated one from the Alexandria database"}, "ground_state": {"method": "r²SCAN", "program": "dft", "energy_above_hull_meV_per_atom": 15}, "notes_on_the_results": {"notes": ["By their coarse meshes of k-points, the list's energies can be several meV off.", "The lowest orders that were compared lie within 1 meV per magnetic atom of each other, so in this method the crystal would order only below about 10 K, if at all, unless other pairs of spins couple more strongly.", "The magnetic order is undecided, since the lowest states are too close to rank with confidence. One of them has a net moment of 1.0 μB per formula unit, and the values are for another. Spins are opposed in 2/3 of the Pa–Pa pairs at 5.55 Å and in 2/3 at 7.07 Å. The spins form alternating (012) layers, 4.3 Å apart.", "This is the lowest state found from five collinear starts. The list's distances and energies, per Pa, are from rougher runs with fewer k-points, on the structure relaxed from parallel spins. With the full k-points, and relaxed only where that promised a gain, this state lies 0.5 meV per Pa below parallel spins. Relaxing this order promised next to no gain, so its structure is the one to which the parallel start relaxed. The gap depends on the order: in r²SCAN and on the same k-points, another state, with a net moment of 1.0 μB per formula unit, has a gap that is 0.17 eV narrower. The list leaves out the state without moments, which lies at +547."]}}